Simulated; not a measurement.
{"formula": "MgGa2O4", "space_group": "P4_122", "property": "point defect", "of": {"defect": "Ga on Mg's site"}, "method": {"name": "r²SCAN supercell at one k-point, searched from several starting structures in PBEsol, relaxed in VASP, given its energies by single points in our DFT code, corrected for its size, and set against HSE06's band edges", "program": "VASP 6.6.1 for the supercells' structures, with our DFT code for their energies, our DFT code for the band edges and the permittivity, and pydefect 0.10.1 for the correction", "known_error": "This sort of defect wasn't checked systematically, but donors' levels deeper than 0.1 eV were 0.4 eV from measured ones on average, and anion vacancies' 0.6 eV; formation energies were 0.5 eV off for Schottky and Frenkel pairs, nearly all in halides, and a like calculation of neutral oxygen vacancies was 0.8 eV off. All those tests but the oxygen vacancies' had VASP's energies for the supercells, and not our DFT code's. The cells weren't relaxed again in our DFT code, which would usually change the energies only slightly."}, "notes": ["Charges from +1 to −1 were calculated, in a supercell of 112 atoms whose images lie 11.7 Å apart. There, at one mean-value k-point, away from Γ, VASP relaxed ten defect structures with PBEsol, and then, with r²SCAN, the best at each charge that the defect held. A relaxation stops, often at its first step in the second functional, once it is predicted to gain under 4 meV more in the first or 8 meV in the second, and that gain is counted. One that runs out of steps may have up to 50 meV left. The size correction (after Kumagai and Oba) uses a static permittivity of 9.5 to 9.6 by axis.", "The remaining notes are on the crystal's structure and ground state.", "The gap in r²SCAN is typically 20 to 30% too narrow, by our tests."], "caution": "Some of these results are doubtful; see the notes after them.", "structure": {"cell": {"a": 5.849, "c": 8.264}, "sites": [["Mg", "4a", 0, 0.2448, 0], ["Ga", "4b", 0.5, 0.2427, 0], ["Ga", "4c", 0.2533, 0.2533, 0.375], ["O", "8d", 0.0106, 0.2579, 0.751], ["O", "8d", 0.258, 0.4865, 0.9899]], "relaxed_in": "r²SCAN", "starting_structure": "a calculated one from the Open Quantum Materials Database"}, "values": {"host_band_gap_eV": 4.76, "stable_charges": [1, 0], "further_charges_may_be_stable": true, "transition_levels": [{"charges": "+1/0", "above_valence_band_eV": 4.71, "below_conduction_band_eV": 0.04, "kind": "shallow donor"}], "formation_energy_with_fermi_level_at_valence_band_top_eV": {"+1": -3.85, "0": 0.86}, "formation_energy_with_fermi_level_in_mid_gap_eV": -1.47, "growth_for_these_energies": {"favours_the_defect": "most", "chemical_potentials_from_elements_at_0_K_eV": {"Ga": -0.18, "Mg": -2.96}, "in_equilibrium_with": ["solid Ga₂O₃ from the Materials Project", "solid GaO from our own calculations"]}, "opposite_growth": {"chemical_potentials_from_elements_at_0_K_eV": {"Ga": -3.75, "Mg": -4.85}, "in_equilibrium_with": ["O₂ gas at 1000 K and 1 bar", "solid MgO from the Materials Project"], "adds_to_formation_energy_eV": 1.68}}, "ground_state": {"method": "r²SCAN", "program": "our DFT code", "energy_above_hull_meV_per_atom": 0, "magnetic_order": "none"}, "notes_on_the_results": {"notes": ["Aligned by the mean electrostatic potential, HSE06's valence-band top lies 0.81 eV below r²SCAN's, and its conduction-band bottom 0.29 eV above r²SCAN's, whose gap is 3.66 eV with the supercell's settings. Unless it is said below, a deep level stays put while those edges move, so its depth changes by that edge's shift.", "The formation energies and levels are from single points in our DFT code with r²SCAN, at the same k-point, on the structures that VASP relaxed: the perfect cell's and the defect's at a charge of +1. The elements' energies are our DFT code's too, as the chemical potentials are. The structures, the spins, the orbitals that decide which states count and the band masses are VASP's. So are r²SCAN's own gap and band edges above.", "The level (+1/0) is shallow: no deeper state of its electron was found by a search that began in PBEsol, and a hydrogen-like model with a calculated band mass of 0.3 free-electron masses binds it by roughly 0.045 eV.", "At a charge of +1, it has 6 O at 1.97 to 2.01 Å, where Mg had 6 O at 2.04 to 2.07 Å.", "At a charge of −1 the extra electrons spread widely from each of the search's usual starting structures that settled in PBEsol, whose conduction band lies too low. So four distorted starting structures were relaxed again at a k-point where that band lies 0.81 eV higher. None gave a settled structure with those electrons localised in the gap. A DX centre isn't ruled out.", "O₂ is taken as no richer than at 1000 K and 1 bar, and all else is at 0 K. With the Fermi level less than 3.85 eV above the valence-band top its energy is below zero, so it would form until it had pushed the Fermi level back.", "Only the nearest neighbours are listed, so longer bonds may be left out. HSE06 often makes so wide a gap too narrow, by a few tenths of an eV or, in the widest, by over 2 eV, so levels may lie further from one edge or both than is given, and one just inside the true gap may be missed. The edges' error also passes into the formation energies of charged states, and of those with a shallow or localised carrier."]}, "run_times": {"this_property": ["Our DFT code, r²SCAN single point (28 atoms, 36 k-points): 18 s on 4 vCPUs (AMD EPYC).", "Our DFT code, HSE06 single point (28 atoms, 32 k-points): 75 s on 16 vCPUs (AMD EPYC).", "Our DFT code, r²SCAN single point with band energies (28 atoms, 64 k-points, bands at 4 k-points): 19 s on 4 vCPUs (Intel Xeon).", "Our DFT code, r²SCAN DFPT Γ-point phonons, permittivity and Born charges with their ground state (28 atoms, 36 k-points, further k-points of its own for the field's response): 76 s on 16 vCPUs (AMD EPYC).", "pydefect, finite-size charge corrections, 10 runs: 2 to 3 s each on 4 vCPUs (AMD EPYC), summing to 21 s.", "Our DFT code, r²SCAN single point, 2 runs (112 atoms, 1 k-point): 53 s and 84 s (charged cell) on 4 vCPUs (Intel Xeon).", "Its runs, timed or not, include those on the perfect crystal, and any on an element, but not those behind its hull of competing phases."]}}